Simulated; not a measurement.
{"formula": "Ca2IrPd3Ge4", "space_group": "P-4m2", "property": "Bader charges", "method": {"name": "r²SCAN, with Bader's analysis of the density", "program": "our DFT code", "known_error": "In our tests on over 100 crystals, our DFT code's and VASP's mean charges of an element differed by 0.01 e in the median, and by about 0.3 e at most, in perchlorates, where our DFT code's match a calculation with all the electrons."}, "notes": ["Sites are numbered by element in the order of the structure's list, and are given only where an element's atoms differ by 0.05 e or more.", "A Bader charge is not an oxidation state: in a salt it's usually smaller, and in an alloy it also counts how the atoms share the space.", "Our own script averages the atoms' charges, and gives any maximum of the density on a bond between two like atoms of a non-metal or metalloid to those atoms.", "Electrons between the atoms, as in an electride, count as an atom's unless the density has a maximum there.", "The values leave out spin–orbit coupling."], "values": {"mean_charges_e": {"Ca": 1.44, "Ir": -0.89, "Pd": -0.75, "Ge": 0.07}, "charges_of_unlike_sites_e": {"Pd1": -0.46, "Pd2": -0.89}, "mean_basin_volumes_Å3": {"Ca": 13.6, "Ir": 22.9, "Pd": 21.0, "Ge": 17.7}}, "structure": {"cell": {"a": 4.143, "c": 10.708}, "sites": [["Ca", "2g", 0, 0.5, 0.2518], ["Ir", "1a", 0, 0, 0], ["Pd", "1b", 0.5, 0.5, 0], ["Pd", "2g", 0, 0.5, 0.6386], ["Ge", "1c", 0.5, 0.5, 0.5], ["Ge", "1d", 0, 0, 0.5], ["Ge", "2g", 0, 0.5, 0.8702]], "relaxed_in": "r²SCAN", "starting_structure": "a calculated one from the Alexandria database"}, "ground_state": {"method": "r²SCAN", "program": "our DFT code", "energy_above_hull_meV_per_atom": 33, "magnetic_order": "none"}, "run_times": {"this_property": ["Our DFT code, r²SCAN single point with Bader charges (10 atoms, 486 k-points): 48 s on 4 vCPUs (AMD EPYC)."]}}